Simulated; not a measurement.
{"formula": "LiScPuCl6", "space_group": "P-31c", "property": "magnetic ordering temperature, exchange couplings and magnons", "method": {"name": "r²SCAN+U (U = 1 eV on Pu) fit to collinear orders' energies, with a classical Monte Carlo", "program": "The DFT code and UppASD 6.0.2", "known_error": "Our tests had too few crystals with such spins to give its error."}, "notes": ["The couplings are from the energies of collinear orders, with the relaxed crystal held. 10 runs were made, in cells of up to 36 atoms. The k-meshes have 24 to 48 points. The order's distortion, which is averaged out of the structure, is left out of these runs too. It lowers the calculated order, so the model can understate that order's stability and its ordering temperature.", "The Curie–Weiss temperature is much rougher than an ordering temperature, and can have the wrong sign where couplings compete.", "With the same couplings, quantum spins S would have mean-field and Curie–Weiss temperatures (S + 1)/S times as large as these classical ones.", "With a U the couplings and magnons may still be too strong. Classical spins order too low, which can hide that in the temperature.", "The remaining notes are on the crystal's structure and ground state.", "With spin–orbit coupling a gap in r²SCAN+U is usually too narrow, so it needn't be nearer the real one than the gap without.", "r²SCAN+U can choose the wrong magnetic order, or give one to a crystal that really has none."], "caution": "The crystal's structure or ground state is in some doubt; see the notes after the results.", "values": {"curie_temperature_K": null}, "structure": {"cell": {"a": 6.511, "c": 12.438}, "sites": [["Li", "2c", "1/3", "2/3", 0.25], ["Sc", "2d", "2/3", "1/3", 0.25], ["Pu", "2b", 0, 0, 0], ["Cl", "12i", 0.0061, 0.3605, 0.6351]], "relaxed_in": "r²SCAN+U (U = 1 eV on Pu)", "starting_structure": "a calculated one from the Alexandria database"}, "ground_state": {"method": "r²SCAN+U", "program": "dft", "energy_above_hull_meV_per_atom": 20, "magnetic_order": "ferromagnetic"}, "notes_on_the_results": {"notes": ["Because of the f moments of Pu, none of the figures below is given as a value.", "They are fitted to E = −Σ J e·e over pairs of unit vectors, so a positive J favours parallel spins. There are 3 couplings, out to 9.0 Å, which take in those of longer bonds. The fit has no separate term for one bond within that reach, at 9.00 Å, so its coupling is either missing or taken in by others. The fit misses the energies by 0.06 meV per spin, where those energies span 8.6 meV per spin. The spins are Pu 6.0 μB, by the orders' net moments. Spin–orbit coupling is left out, and the functional describes the f moments of Pu badly, so what follows may be far from the truth.", "The chief couplings in meV, each with the first atom's number of such neighbours: Pu–Pu +2.05 (2 at 6.22 Å), +0.60 (6 at 6.51 Å), +0.75 (6 at 9.00 Å).", "All of one atom's couplings add up to: Pu +12.2 meV.", "In the model this order is stable against every small turn, so no spiral, canting or other order lies lower.", "In a classical Monte Carlo (UppASD) it orders at 38 K, against 47 K in mean field. The Curie–Weiss temperature is +47 K for these classical spins.", "Magnons, by UppASD's linear spin-wave theory without anisotropy: their band is 6.1 meV wide, and the stiffness D of ħω = Dq² is 36 meV Å², the geometric mean of three principal values that run from 29 to 55. That is an exchange stiffness A of 0.37 pJ/m.", "The remaining notes are on the crystal's structure and ground state.", "The ground state's moments on plutonium are the spins alone, without the orbital moments that spin–orbit coupling brings. The real moments on plutonium, and their order, may be quite different, or they may vanish.", "An order of the f orbitals strains the crystal by up to 0.6% and shifts atoms by up to 0.03 Å, which is averaged out in the structure that is given."]}, "run_times": {"this_property": ["r²SCAN+U single point, 9 runs (spin-polarised): from 43 s (18 atoms, 48 k-points) to 7.7 min (36 atoms, 24 k-points) on 16 vCPUs, summing to 31 min.", "r²SCAN+U single point (18 atoms, 48 k-points, spin-polarised): 3.1 min on 4 vCPUs (Intel Xeon).", "UppASD, classical Heisenberg Monte Carlo temperature scan with the model's ground state and spin waves (2 spins and 14 couplings per cell, supercells of some thousands of spins): 23 s on 16 vCPUs (AMD EPYC).", "Together these used 8.6 vCPU-hours."]}}